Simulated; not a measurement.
{"material": "amorphous SiO₂/largely crystalline HfO₂ with an oxide layer of 50% Pm and 50% Zr, at 3.6×10¹⁴ cations/cm²", "family": "thinner and thicker dipole layers between amorphous silica and largely crystalline hafnia", "design": {"dopant": "Pm", "codopant": "Zr", "share": 50, "cations": 4}, "added_cations_1e14_per_cm2": {"Pm": 1.81, "Zr": 1.81}, "method": "Learned potentials made this structure. NEP89 quenched the two films, and PET-MAD relaxed them, and then, with every mass set to 25 u, melted the middle of the stack at 5000 K, held it at 3200 K for 4.5 ps, cooled it to 1400 K in 9 ps and then to 100 K, and relaxed it. r²SCAN in our DFT code at 500 eV (PAW, Γ point, dipole correction) then relaxed it for up to 12 steps, towards 0.12 eV/Å. Atoms tagged 0 stayed where the potentials put them, and those tagged 2 moved as one body. The undoped stacks' and crystalline oxides' values were calculated beforehand in our DFT code, with the same PAW files. A threshold shift is the vacuum step of a blank, which is the same stack with a layer of HfO₂, less this stack's. The learned potential is poor for open 4f shells, so it melted La in place of Pm, and only the DFT relaxation tells the two apart. There Pm is trivalent, with its 4f electrons held in the core, so their levels are left out of the gap. The blank's layer has as many cations as this one. What HSE06 adds to the blank is taken from a blank with eight. No cell was tested for whether bonds still join the silica to the hafnia.", "check_against_measurements": "At this dose the method failed its check. With La, Al and Y, mean shifts from the blank were 0.165 V off, where predicting no shift gives 0.166, though the three came out in the measured order. From the stack with no layer, which wasn't the check's zero, they were 0.05 V off. The measured values were interpolated or scaled from other doses, and the other elements and quantities are unchecked at this one. No measured shift was compared for Pm. No measured shift was compared for Zr.", "limits": "There is no silicon channel, gate metal or fixed charge, and the layer was put at the interface by hand. The potentials have no explicit long-range electrostatics. PET-MAD's energies favour large dipoles more than r²SCAN's do, so it probably exaggerates differences between layers. The slab's free faces can set its gap. The melt's height is fixed by an assumed volume for each oxide, which the added thickness mostly repeats.", "note": "This is one small glass. Its step scatters from glass to glass by 0.6 to 1.2 V, depending on the layer, so only the mean of many is a prediction. A state's shares are as our DFT code divides it among the atoms, and another division would give other shares.", "caution": "Some of these results are doubtful; see the notes after them.", "zero_of_the_shifts": "The blank only adds HfO₂ to HfO₂, which should shift nothing, yet its vacuum step lies 0.21 ± 0.05 V from that of the stack with no layer, for an unknown cause. So the zero of these shifts is unsure by about that much, and those from the blank were mostly more negative than the measured ones.", "threshold_shift_of_all_cells_V": {"mean": -0.258, "standard_error": 0.069, "cells": 127, "mean_from_the_stack_with_no_layer": -0.045}, "r2SCAN": {"vacuum_step_hafnia_less_silica_eV": -1.902, "slab_gap_eV": 3.805, "highest_filled_state_shares": {"Si": 0.0, "O": 0.95, "Hf": 0.05, "Zr": 0.0, "Pm": 0.0}, "lowest_empty_state_shares": {"Si": 0.0, "O": 0.4, "Hf": 0.6, "Zr": 0.0, "Pm": 0.0}, "threshold_shift_V": 0.721, "largest_force_left_eV_per_angstrom": 0.103, "dopants": {"Pm": {"effective_coordination_number": 6.19, "oxygen_bond_angstrom": 2.43, "share_of_its_oxygens_on_Si": 0.62, "share_of_its_oxygens_on_Hf": 0.62}, "Zr": {"effective_coordination_number": 5.1, "oxygen_bond_angstrom": 2.093, "share_of_its_oxygens_on_Si": 0.4, "share_of_its_oxygens_on_Hf": 0.5}}, "Si_O_Si_bridges": 39, "oxygens_on_one_Si": 18, "O_O_bonds": 0}, "structure_from_the_learned_potentials": {"cell_angstrom": [10.5, 10.5, 28.0], "elements": "Si Si O O O Si O Si Si O O Si O O Si O O O O O O Si O O Si Si Si Si O O O Si O O O O Si O Si O O O O O Si O O O Si O O Si O Si O O Si O O O Si O Si O O O O O Si O Si O O O O Hf O Hf O Hf O O Hf O Hf Hf O O Hf O O O Hf O Hf O Hf O O O Hf O Hf O Hf Hf O Hf O O O O O O O O O O O O Hf O O O O Hf Hf O O Hf O O O Hf Hf Hf O Hf O O Hf O O O Zr Pm Pm O O O O O O Zr O", "tags": "01101100010001111011011010111101100111011111110010010011101000001100010021211111222212222112121221111122111221211121212122121212122221222111221111111111111", "positions_angstrom": [[5.265, 9.789, 6.267], [7.544, 5.787, 9.361], [8.899, 4.932, 19.273], [4.364, 3.748, 6.672], [8.569, 5.109, 10.426], [8.732, 5.73, 16.131], [2.082, 4.79, 7.322], [4.171, 7.804, 8.28], [0.012, 1.104, 6.994], [5.401, 9.22, 15.204], [4.382, 6.175, 7.999], [0.307, 8.926, 6.002], [2.952, 1.602, 7.477], [8.537, 1.484, 12.726], [9.207, 9.002, 11.14], [6.333, 4.228, 13.108], [8.285, 4.819, 14.797], [5.263, 8.869, 7.644], [9.488, 2.547, 10.405], [9.272, 0.039, 10.702], [6.665, 4.502, 8.792], [3.673, 9.725, 10.627], [1.805, 2.922, 9.23], [0.81, 10.486, 6.105], [9.642, 1.384, 11.51], [8.231, 9.89, 6.239], [1.451, 8.107, 12.39], [6.685, 7.523, 11.811], [1.99, 2.772, 13.68], [0.696, 1.192, 12.031], [0.596, 0.721, 8.492], [7.066, 5.459, 13.862], [3.024, 0.397, 13.671], [3.448, 6.298, 5.631], [4.139, 8.991, 5.341], [7.684, 8.847, 11.752], [1.616, 1.219, 13.374], [6.746, 2.381, 10.761], [2.056, 1.378, 8.81], [2.642, 9.112, 11.747], [9.37, 8.107, 9.821], [1.952, 8.311, 13.91], [6.661, 6.847, 10.291], [7.551, 6.504, 12.75], [9.851, 4.129, 10.321], [3.74, 4.78, 12.994], [1.498, 8.148, 5.211], [10.365, 4.466, 8.798], [0.988, 0.322, 16.076], [6.758, 9.815, 5.58], [2.825, 8.132, 7.422], [5.969, 3.35, 9.722], [8.307, 6.558, 8.091], [2.994, 7.885, 5.814], [4.016, 8.373, 9.775], [2.889, 0.401, 9.81], [4.919, 3.968, 12.294], [8.932, 0.849, 6.631], [10.435, 8.64, 12.133], [9.318, 9.075, 5.313], [3.603, 5.219, 6.892], [0.397, 2.699, 6.883], [4.455, 2.186, 7.278], [5.073, 0.924, 6.441], [4.965, 4.218, 10.697], [0.32, 4.319, 11.573], [5.297, 2.321, 8.677], [10.45, 8.149, 7.42], [1.056, 3.74, 7.992], [4.944, 10.338, 11.442], [9.045, 8.014, 8.25], [8.076, 9.159, 7.672], [2.018, 5.744, 22.729], [6.307, 1.225, 14.322], [9.014, 5.744, 22.726], [10.285, 1.224, 18.847], [7.343, 5.769, 17.101], [3.324, 0.518, 18.375], [9.999, 5.01, 16.853], [5.507, 7.294, 16.366], [9.007, 2.935, 22.785], [2.013, 0.494, 22.735], [0.265, 1.786, 22.363], [0.269, 0.532, 20.78], [1.726, 4.846, 12.83], [9.02, 9.623, 21.266], [9.018, 0.495, 22.737], [0.264, 3.258, 20.977], [3.766, 7.034, 22.361], [6.871, 1.83, 16.927], [5.578, 7.299, 19.221], [5.515, 8.184, 22.789], [6.696, 2.145, 18.874], [5.511, 0.494, 22.722], [3.918, 8.851, 13.754], [7.273, 0.527, 20.779], [2.017, 4.372, 21.258], [8.662, 2.276, 18.975], [1.934, 4.503, 19.102], [1.184, 5.566, 14.527], [2.369, 6.158, 15.954], [5.607, 0.362, 18.703], [9.011, 4.369, 21.26], [7.252, 5.78, 20.779], [9.243, 8.81, 17.098], [3.703, 4.11, 18.171], [8.233, 10.25, 16.032], [5.509, 4.374, 21.262], [2.018, 2.936, 22.786], [6.077, 6.188, 14.872], [2.016, 8.186, 22.787], [2.355, 9.36, 19.183], [1.806, 1.589, 18.912], [4.201, 2.284, 17.585], [7.27, 8.504, 20.977], [9.296, 9.973, 18.91], [5.511, 5.742, 22.74], [9.342, 7.339, 18.59], [3.754, 0.525, 20.774], [10.453, 1.358, 16.83], [5.516, 9.615, 21.258], [5.508, 2.934, 22.786], [1.736, 6.858, 17.771], [3.767, 8.5, 20.969], [7.054, 8.417, 17.359], [3.761, 1.785, 22.355], [3.604, 7.69, 18.825], [3.763, 3.248, 20.961], [5.596, 3.94, 19.126], [7.265, 7.033, 22.363], [0.269, 8.504, 20.966], [0.27, 5.781, 20.774], [7.258, 3.254, 20.967], [0.174, 5.695, 18.631], [0.268, 7.038, 22.357], [2.017, 9.622, 21.26], [3.77, 5.777, 20.778], [7.465, 6.6, 18.908], [4.316, 8.93, 17.503], [4.183, 6.094, 17.481], [7.261, 1.788, 22.357], [9.021, 8.184, 22.789], [2.561, 0.592, 16.402], [3.037, 4.26, 16.244], [6.32, 10.256, 16.714], [8.529, 1.874, 15.135], [3.989, 2.321, 15.023], [4.708, 2.388, 12.604], [9.092, 7.253, 15.792], [0.556, 9.342, 16.499], [1.7, 6.623, 11.881], [5.266, 7.889, 12.516], [0.564, 0.681, 14.528], [6.309, 1.147, 12.285], [3.776, 7.322, 15.19]]}, "structure_after_r2SCAN": {"cell_angstrom": [10.5, 10.5, 28.0], "elements": "Si Si O O O Si O Si Si O O Si O O Si O O O O O O Si O O Si Si Si Si O O O Si O O O O Si O Si O O O O O Si O O O Si O O Si O Si O O Si O O O Si O Si O O O O O Si O Si O O O O Hf O Hf O Hf O O Hf O Hf Hf O O Hf O O O Hf O Hf O Hf O O O Hf O Hf O Hf Hf O Hf O O O O O O O O O O O O Hf O O O O Hf Hf O O Hf O O O Hf Hf Hf O Hf O O Hf O O O Zr Pm Pm O O O O O O Zr O", "tags": "01101100010001111011011010111101100111011111110010010011101000001100010021211111222212222112121221111122111221211121212122121212122221222111221111111111111", "positions_angstrom": [[5.265, 9.789, 6.267], [7.499, 5.817, 9.325], [8.773, 5.109, 19.026], [4.364, 3.748, 6.672], [8.52, 5.176, 10.403], [8.639, 5.854, 15.925], [2.082, 4.79, 7.322], [4.171, 7.804, 8.28], [0.012, 1.104, 6.994], [5.252, 9.407, 14.963], [4.382, 6.175, 7.999], [0.307, 8.926, 6.002], [2.952, 1.602, 7.477], [8.421, 1.581, 12.647], [9.066, 9.054, 11.104], [6.139, 4.324, 13.093], [8.172, 4.885, 14.642], [5.263, 8.869, 7.644], [9.272, 2.571, 10.235], [9.047, 0.077, 10.612], [6.665, 4.502, 8.792], [3.59, 9.714, 10.627], [1.806, 2.922, 9.229], [0.81, 10.486, 6.105], [9.456, 1.437, 11.364], [8.231, 9.89, 6.239], [1.267, 8.129, 12.332], [6.567, 7.538, 11.697], [1.766, 2.849, 13.509], [0.538, 1.254, 11.788], [0.596, 0.721, 8.492], [6.927, 5.566, 13.764], [2.81, 0.485, 13.454], [3.448, 6.298, 5.631], [4.139, 8.991, 5.341], [7.54, 8.875, 11.682], [1.428, 1.298, 13.142], [6.632, 2.405, 10.795], [2.056, 1.378, 8.81], [2.493, 9.078, 11.66], [9.334, 8.127, 9.824], [1.829, 8.272, 13.843], [6.565, 6.889, 10.17], [7.462, 6.511, 12.59], [9.732, 4.126, 10.257], [3.557, 4.821, 12.878], [1.498, 8.148, 5.211], [10.365, 4.466, 8.798], [0.826, 0.512, 15.824], [6.758, 9.815, 5.58], [2.825, 8.132, 7.422], [5.922, 3.38, 9.712], [8.307, 6.558, 8.091], [2.994, 7.885, 5.814], [3.999, 8.397, 9.764], [2.895, 0.426, 9.815], [4.776, 4.03, 12.229], [8.932, 0.849, 6.631], [10.283, 8.772, 12.138], [9.318, 9.075, 5.313], [3.603, 5.219, 6.892], [0.397, 2.699, 6.883], [4.455, 2.186, 7.278], [5.073, 0.924, 6.441], [4.876, 4.251, 10.632], [0.139, 4.207, 11.559], [5.297, 2.321, 8.677], [10.45, 8.149, 7.42], [1.056, 3.74, 7.992], [4.795, 10.304, 11.577], [9.045, 8.014, 8.25], [8.076, 9.159, 7.672], [1.891, 5.902, 22.467], [6.192, 1.339, 14.362], [8.887, 5.902, 22.464], [10.218, 1.356, 18.587], [7.275, 5.932, 16.908], [3.263, 0.606, 18.042], [9.884, 5.106, 16.645], [5.4, 7.528, 16.266], [8.88, 3.092, 22.523], [1.886, 0.651, 22.473], [0.138, 1.943, 22.101], [0.142, 0.69, 20.518], [1.548, 4.898, 12.706], [8.893, 9.78, 21.004], [8.892, 0.653, 22.475], [0.137, 3.416, 20.715], [3.639, 7.191, 22.1], [7.042, 2.126, 16.716], [5.473, 7.448, 18.779], [5.388, 8.341, 22.527], [6.687, 2.313, 18.624], [5.384, 0.651, 22.46], [3.82, 8.909, 13.568], [7.146, 0.684, 20.517], [1.89, 4.529, 20.996], [8.666, 2.446, 18.908], [1.823, 4.665, 18.834], [0.989, 5.625, 14.378], [2.25, 6.351, 15.68], [5.541, 0.593, 18.302], [8.884, 4.527, 20.998], [7.125, 5.938, 20.517], [9.098, 8.963, 16.828], [3.57, 4.216, 17.854], [8.25, 10.484, 15.685], [5.382, 4.531, 21.0], [1.891, 3.093, 22.524], [6.055, 6.415, 14.773], [1.889, 8.344, 22.526], [2.198, 9.512, 18.948], [1.758, 1.702, 18.614], [4.083, 2.405, 17.178], [7.143, 8.662, 20.715], [9.166, 10.147, 18.634], [5.384, 5.899, 22.478], [9.25, 7.51, 18.338], [3.627, 0.682, 20.512], [10.355, 1.636, 16.552], [5.389, 9.773, 20.996], [5.381, 3.092, 22.524], [1.572, 7.033, 17.497], [3.64, 8.658, 20.707], [6.963, 8.714, 17.016], [3.634, 1.942, 22.093], [3.398, 7.806, 18.579], [3.636, 3.406, 20.699], [5.455, 4.029, 18.859], [7.138, 7.191, 22.102], [0.142, 8.662, 20.705], [0.143, 5.939, 20.512], [7.131, 3.412, 20.705], [0.066, 5.85, 18.375], [0.142, 7.195, 22.095], [1.89, 9.779, 20.998], [3.643, 5.935, 20.516], [7.397, 6.764, 18.677], [4.053, 9.061, 17.27], [3.981, 6.213, 17.256], [7.134, 1.945, 22.096], [8.894, 8.341, 22.527], [2.409, 0.761, 16.098], [2.903, 4.408, 15.942], [6.335, 10.613, 16.233], [8.577, 2.126, 14.947], [3.67, 2.445, 14.826], [4.59, 2.445, 12.561], [9.028, 7.367, 15.562], [0.421, 9.564, 16.338], [1.423, 6.66, 11.746], [5.136, 7.841, 12.382], [0.341, 0.796, 14.283], [6.18, 1.195, 12.305], [3.754, 7.419, 14.982]]}, "notes_on_the_results": {"known_limit": "Where our DFT code holds a lanthanide's 4f shell in the core, it uses pslibrary's PAW files with an added f projector. That projector was set by agreement with VASP, so a repeat in VASP isn't wholly independent. "}, "run_times": ["melt and quench of 2 cells with the learned potential PET-MAD, 64 runs (155 atoms): 2,363 to 4,359 s each on 4 vCPUs (AMD EPYC, Intel Xeon).", "r²SCAN relaxation in our DFT code, 127 runs (155 atoms): 109 to 729 s each on 16 vCPUs (AMD EPYC, Intel Xeon).", "HSE06 single point in our DFT code, 4 runs (155 atoms): 402 to 594 s each on 16 vCPUs (AMD EPYC)."]}